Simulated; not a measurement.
{"material": "amorphous As₁₇Se₈₃", "family": "infrared chalcogenide glasses", "design": {"base": "Se", "second": "As", "second_percent": 17, "third": null, "third_percent": 0, "fourth": null, "fourth_percent": 0}, "nominal_atomic_percent": {"As": 17.0, "Se": 83.0}, "method": "One cell of this glass, which learned potentials quenched from the melt and DFT then relaxed. One cell's values scatter about the glass's. The melts were cooled under a load, which was chosen to bring six trial glasses near their measured densities. So fast a quench leaves more disorder than a real glass has, and the composition may really crystallise or unmix. VASP then calculated the cells in r²SCAN+rVV10 at one k-point, without spin. A learned potential proposes how the ions follow a strain or a field, and directions in which it slides are pinned. That can leave one cell's modulus a fifth too high. The moduli are Voigt's averages, an upper bound. Neighbours are counted within 0.4 Å of the sum of their covalent radii but not across four-membered rings, and their means are over the atoms. The mean bond length averages each kind of bond's median. The formation energy is from the elements' crystals and molecules, with no correction. The electrons' responses are plain r²SCAN's. The spectrum is of independent electrons on a finer mesh, with the empty bands raised by HSE06's shift. Tauc's line is fitted where α is 100,000 to 400,000 per cm. The index is at 1550 nm, from that spectrum alone. The index leaves out the defects' absorption, below the Tauc gap or under 0.25 eV in r²SCAN. A nearly gapless cell's index can be a fifth from the others'.", "check_against_measurements": {"summary": "Against measurements on chalcogenide films and glasses, this method's mean error, and its root-mean-square error in a change, were: density 3% low and 4% (32 cases, and 1 with no value); Young's modulus 14% low and 20% (32 cases); index 7% high and 11% (18 cases); dielectric constant κ 4% high and 24% (8 cases, and 2 with no value); Tauc gap 22% low and 29% (27 cases). Over amorphous materials of all sorts, they were 1% high and 2% for 50 bond lengths, and 1% high and 13% for 53 coordination numbers. Between like materials the Tauc gap did no better than predicting no change. There were too few cases to judge dielectric constant κ. No formation energy or thermal conductivity was compared.", "properties": {"density": {"bar": "met", "least_change_taken_as_resolved": "10%"}, "Young's modulus": {"bar": "missed, with an error in a change of 20%, against a bar of 13% and 44% for predicting no change", "least_change_taken_as_resolved": "22%"}, "refractive index": {"bar": "missed, with an error in a change of 11%, against a bar of 3.5% and 22% for predicting no change", "least_change_taken_as_resolved": "13%"}, "mean bond length": {"bar": "missed, with an error in a change of 2.7% among films, against a bar of 2% and 22% for predicting no change", "least_change_taken_as_resolved": "4%"}, "mean coordination number": {"bar": "missed, with an error in a change of 13% (15% among films), against a bar of 10% and 69% for predicting no change", "least_change_taken_as_resolved": "17%"}}, "failed": {"Tauc gap, between like materials": "an error in a change of 29%, against a bar of 9% and 24% for predicting no change"}}, "atoms_in_the_cell": {"As": 16, "Se": 81}, "density_g_per_cm3": 4.223, "youngs_modulus_gpa": 11.251, "mean_coordination": 2.144, "mean_bond_length_angstrom": 2.384, "formation_energy_ev_per_atom": 0.041, "static_dielectric_constant": 9.622, "refractive_index": 2.674, "tauc_gap_ev": 1.615, "bulk_modulus_gpa": 10.022, "shear_modulus_gpa": 4.285, "electronic_dielectric_constant": 7.496, "hse06_gap_between_levels_at_gamma_ev": 0.881, "failures": [], "structure_from_the_learned_potential": {"cubic_cell_side_angstrom": 14.355, "positions_angstrom": {"As": [[8.617, 9.037, 14.352], [10.744, 3.513, 10.479], [4.127, 4.392, 7.641], [8.558, 14.271, 13.995], [12.616, 5.804, 0.607], [1.507, 7.952, 3.686], [11.032, 14.302, 10.899], [8.599, 13.489, 4.703], [5.078, 5.147, 4.374], [5.963, 6.947, 1.221], [10.081, 4.153, 2.648], [3.07, 10.946, 11.996], [3.273, 11.89, 8.572], [13.532, 1.096, 4.982], [4.659, 3.761, 14.167], [8.28, 1.336, 9.674]], "Se": [[8.756, 13.464, 10.36], [7.84, 8.553, 10.526], [1.978, 4.829, 6.636], [2.741, 0.809, 0.582], [9.47, 1.59, 7.528], [9.468, 9.248, 9.001], [3.597, 5.531, 9.706], [6.78, 6.873, 9.254], [1.418, 4.602, 9.709], [0.712, 11.535, 0.099], [7.039, 1.666, 13.146], [11.59, 7.657, 5.64], [12.458, 9.747, 6.225], [9.72, 11.359, 4.183], [11.327, 10.528, 1.474], [4.243, 13.805, 3.591], [2.04, 11.38, 2.013], [9.383, 4.469, 8.702], [8.315, 3.607, 13.496], [2.685, 3.498, 12.719], [2.903, 0.562, 5.134], [5.283, 6.18, 6.514], [3.785, 8.966, 10.813], [0.029, 2.495, 3.233], [5.078, 11.987, 4.812], [3.85, 2.513, 1.741], [9.343, 1.035, 1.639], [6.204, 11.795, 13.573], [5.295, 12.172, 9.855], [11.425, 12.728, 0.505], [13.354, 0.468, 8.291], [6.717, 13.091, 1.107], [1.212, 9.791, 12.981], [2.749, 4.521, 4.393], [10.818, 5.581, 11.745], [7.412, 4.755, 9.991], [13.821, 12.505, 7.911], [1.004, 7.735, 1.362], [9.791, 6.592, 2.526], [6.734, 7.8, 13.464], [0.732, 10.244, 3.621], [1.916, 2.262, 9.951], [6.7, 13.014, 6.143], [7.742, 2.358, 4.543], [12.156, 12.202, 11.389], [12.222, 9.148, 14.191], [10.001, 13.778, 6.661], [8.3, 10.968, 12.931], [3.94, 8.331, 3.831], [4.778, 9.062, 1.78], [4.913, 0.064, 10.379], [11.988, 13.995, 3.85], [13.117, 13.712, 1.747], [11.785, 7.585, 3.25], [13.019, 5.529, 12.587], [12.575, 5.448, 7.772], [7.491, 4.58, 1.068], [10.389, 8.568, 12.762], [7.178, 1.572, 2.357], [3.463, 9.482, 8.531], [5.504, 2.809, 5.029], [0.868, 13.709, 5.013], [13.55, 4.46, 4.237], [6.584, 9.373, 6.778], [11.35, 3.941, 4.766], [0.338, 8.324, 8.981], [1.715, 12.044, 10.351], [12.048, 11.544, 9.147], [11.702, 3.629, 0.983], [1.218, 1.234, 7.977], [0.352, 9.416, 6.786], [7.709, 8.365, 4.967], [12.816, 3.622, 9.253], [12.596, 7.399, 9.106], [0.635, 5.447, 0.978], [6.072, 1.172, 8.694], [3.943, 5.995, 0.347], [1.147, 2.18, 13.927], [8.176, 10.78, 7.741], [7.892, 10.083, 3.404], [10.875, 0.96, 13.008]]}}, "structure_relaxed_by_dft": {"cubic_cell_side_angstrom": 14.401, "positions_angstrom": {"As": [[8.655, 9.076, 0.117], [10.586, 3.697, 10.515], [3.531, 4.531, 7.546], [8.768, 14.223, 14.166], [12.708, 5.978, 0.427], [1.351, 8.081, 3.3], [11.044, 0.123, 10.908], [8.574, 13.475, 4.841], [5.348, 5.06, 4.649], [5.823, 6.97, 1.369], [10.215, 4.316, 2.609], [2.989, 10.986, 11.92], [3.654, 11.533, 8.503], [13.831, 1.322, 4.925], [4.878, 3.762, 14.136], [8.167, 1.3, 9.775]], "Se": [[8.796, 13.525, 10.544], [7.688, 8.422, 10.778], [2.017, 5.854, 6.223], [2.769, 0.879, 0.905], [9.37, 1.524, 7.617], [9.252, 8.794, 9.062], [3.225, 5.334, 9.782], [6.339, 6.684, 9.928], [1.022, 4.438, 9.806], [0.848, 12.07, 0.009], [7.233, 1.557, 13.345], [11.552, 7.821, 5.651], [12.581, 9.849, 6.242], [9.812, 11.406, 4.33], [11.309, 10.658, 1.529], [4.379, 14.08, 3.588], [2.08, 11.485, 1.911], [9.03, 4.524, 8.864], [8.837, 3.307, 13.672], [3.275, 2.904, 12.546], [3.008, 0.594, 5.254], [5.424, 5.926, 6.846], [3.649, 8.795, 11.092], [0.106, 2.524, 2.953], [5.094, 12.059, 4.527], [3.98, 2.702, 1.764], [9.485, 1.057, 1.783], [6.065, 11.858, 13.998], [5.488, 11.986, 10.04], [11.572, 12.899, 0.699], [13.181, 0.375, 7.945], [6.967, 13.195, 1.317], [0.854, 10.324, 12.865], [2.897, 4.651, 4.418], [10.79, 5.881, 11.585], [7.283, 4.649, 10.487], [13.69, 12.463, 7.872], [1.15, 7.929, 0.911], [9.929, 6.748, 2.462], [7.013, 7.492, 13.714], [0.614, 10.381, 3.378], [1.231, 2.117, 10.218], [6.646, 12.811, 6.12], [7.864, 2.421, 4.549], [12.308, 12.52, 11.428], [12.209, 9.348, 14.243], [9.825, 13.721, 6.903], [8.045, 10.966, 13.109], [3.755, 8.419, 3.735], [4.756, 9.106, 1.729], [4.938, 14.187, 10.604], [12.109, 14.223, 4.111], [13.267, 13.662, 2.089], [11.91, 7.666, 3.286], [12.978, 5.776, 12.426], [12.295, 5.551, 7.692], [7.816, 4.605, 0.841], [10.337, 8.891, 12.803], [7.33, 1.832, 2.268], [3.796, 9.128, 8.75], [5.681, 2.719, 5.259], [0.977, 13.841, 4.962], [13.78, 4.528, 3.986], [6.534, 9.121, 6.678], [11.59, 4.072, 4.611], [0.528, 8.101, 8.718], [1.841, 11.846, 10.01], [12.083, 11.504, 9.344], [11.766, 3.815, 0.845], [1.025, 1.09, 8.127], [0.433, 9.352, 6.612], [7.782, 8.321, 4.85], [12.503, 3.638, 9.059], [12.77, 7.411, 9.099], [0.72, 5.63, 0.606], [5.948, 0.973, 8.869], [3.994, 5.972, 0.141], [1.461, 2.154, 13.859], [8.126, 10.426, 7.813], [8.016, 10.161, 3.429], [11.045, 1.056, 13.063]]}}, "run_times": ["melt and quench on a learned NEP in LAMMPS, and an anneal on PET-MAD-S 1.6, 6 runs (97 to 104 atoms): 695 to 974 s each on 4 vCPUs (AMD EPYC, Intel Xeon).", "r²SCAN+rVV10 relaxation in VASP, 6 runs (97 to 104 atoms): 569 to 1,735 s each on 16 vCPUs (Intel Xeon).", "r²SCAN response to a field in VASP, with no result: 119 s on 16 vCPUs (AMD EPYC).", "r²SCAN+rVV10 elastic constants in VASP, 5 runs (97 to 104 atoms): 651 to 1,185 s each on 16 vCPUs (AMD EPYC, Intel Xeon).", "HSE06 levels in VASP, 3 runs (97 to 104 atoms): 146 to 251 s each on 16 vCPUs (AMD EPYC, Intel Xeon).", "r²SCAN optical spectrum in VASP, 3 runs (97 to 104 atoms): 524 to 769 s each on 16 vCPUs (AMD EPYC, Intel Xeon).", "r²SCAN response to a field in VASP, 2 runs (97 to 103 atoms): 1,177 to 1,914 s each on 16 vCPUs (AMD EPYC, Intel Xeon).", "r²SCAN+rVV10 force constants in VASP, 2 runs (97 to 103 atoms): 602 to 726 s each on 16 vCPUs (AMD EPYC)."]}